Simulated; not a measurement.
{"formula": "Y6C3Te2", "space_group": "C2/m", "property": "pair of antisites", "of": {"defect": "Te and Y on each other's sites", "charge": 0}, "method": {"name": "r²SCAN supercell, relaxed in a fixed cell", "program": "dft", "known_error": "It wasn't checked against measurement; in our tests larger cells changed it by up to 0.52 eV, and may change it by more where the two atoms aren't neighbours or leave their sites."}, "notes": ["Two nearby atoms of unlike elements, from among Te and Y, were exchanged in a ferromagnetic supercell of 55 atoms that repeats every 11.2 Å, and all atoms were relaxed in the fixed cell.", "An element's sites are numbered in the order in which the structure lists them.", "The values leave out spin–orbit coupling.", "The remaining notes are on the crystal's structure and ground state.", "r²SCAN can give a metal moments that are too large, or that the real one lacks, and can choose the wrong order."], "caution": "Some of these results are doubtful; see the notes after them.", "values": {"energy_to_exchange_two_nearby_atoms_eV": 6.46}, "structure": {"cell": {"a": 6.49, "b": 11.252, "c": 7.405, "beta": 107.13}, "sites": [["Y", "4i", 0.2708, 0, 0.8187], ["Y", "8j", 0.228, 0.1674, 0.1851], ["C", "2a", 0, 0, 0], ["C", "4g", 0, 0.3297, 0], ["Te", "4h", 0, 0.1658, 0.5]], "relaxed_in": "r²SCAN", "starting_structure": "a calculated one from the Alexandria database"}, "ground_state": {"method": "r²SCAN", "program": "dft", "energy_above_hull_meV_per_atom": 0, "magnetic_order": "ferromagnetic"}, "notes_on_the_results": {"notes": ["The cheapest pair is Te–Y1 (3.11 Å), whose exchange takes 6.46 eV.", "The mean distance to the atoms that were nearest to each site goes from 3.11 to 3.35 Å with Y on Te's site (1 Te and 5 Y, which end at 2.94 to 3.75 Å) and from 2.54 to 3.07 Å with Te on Y1's site (3 C, which end at 2.20 to 3.69 Å). Those atoms are each site's nearest before the swap, and needn't be so afterwards. The distances that shorten by 0.4 Å or more, to under 3.6 Å, are 2 Te–Y from 3.75 to 2.99 Å and 2 Te–Y from 3.75 to 3.26 Å. In all, 1 Te and 1 Y move by 0.9 to 1.0 Å.", "It changes the crystal's net moment by −5.84 μB. The supercell loses most of its net moment, so a lone defect's effect on the moment may be very different.", "A learned potential (PET-OMat) gave DFT its first guesses, and found no other low minimum by pushing the atoms around this pair, leaving aside any in which it goes back. Also relaxed: Te–Y2 (3.11 Å), at the same energy."]}, "run_times": {"this_property": ["The learned potential PET-OMat, relaxations of a supercell with an antisite pair (55 atoms, 2 defect positions): 60 s on 16 vCPUs (AMD EPYC).", "r²SCAN relaxation in a fixed cell, 3 runs (55 atoms, 18 k-points, spin-polarised): from 1.8 min (6 steps) to 5.6 min (7 steps) on 16 vCPUs, summing to 10 min.", "r²SCAN single point, 3 runs (spin-polarised): from 2.7 min (11 atoms, 600 k-points) to 25 min (55 atoms, 120 k-points) on 16 vCPUs (Intel Xeon), summing to 43 min.", "r²SCAN single point (11 atoms, 90 k-points, spin-polarised): 31 s on 4 vCPUs (Intel Xeon).", "Together these used 14 vCPU-hours.", "Its runs, timed or not, include those on the perfect crystal."]}}